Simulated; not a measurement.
{"formula": "Ba4Ir3Ag", "space_group": "Pm", "property": "plasma frequency and Fermi velocity", "method": {"name": "r²SCAN", "program": "The DFT code and BoltzTraP2 26.3.1", "known_error": "In our tests on 28 metals, its plasma frequencies missed the measured ones by 13% in the median and were mostly too high, most of all in the magnets Fe and FeSn, at 1.7 and 2.6 times the measured."}, "notes": ["BoltzTraP2 interpolated the bands from 623 irreducible k-points. The sums over the Fermi surface are at 300 K, without spin–orbit coupling. The plasma frequency is Drude's, unscreened. All electrons are taken to have one mean free path λ, which isn't calculated. Correlations that make electrons heavier are left out."], "structure": {"cell": {"a": 6.15, "b": 4.589, "c": 8.775, "beta": 92.75}, "sites": [["Ba", "1a", 0, 0, 0], ["Ba", "1a", 0.3122, 0, 0.5056], ["Ba", "1b", 0.509, 0.5, 0.8746], ["Ba", "1b", 0.7853, 0.5, 0.3487], ["Ir", "1a", 0.5165, 0, 0.1418], ["Ir", "1a", 0.853, 0, 0.6543], ["Ir", "1b", 0.9644, 0.5, 0.696], ["Ag", "1b", 0.2885, 0.5, 0.2119]], "relaxed_in": "r²SCAN", "starting_structure": "a calculated one from the Open Quantum Materials Database"}, "values": {"plasma_frequency_eV": 1.59, "rms_fermi_velocity_1e5_m_per_s": 3.99, "resistivity_times_mean_free_path_1e-16_ohm_m2": 82.9, "lowest_plasma_frequency_eV": 0.9, "highest_plasma_frequency_eV": 2.38, "resistivity_times_mean_free_path_along_best_axis_1e-16_ohm_m2": 40.6, "resistivity_times_mean_free_path_along_worst_axis_1e-16_ohm_m2": 196}, "ground_state": {"method": "r²SCAN", "program": "dft", "energy_above_hull_meV_per_atom": 94, "magnetic_order": "none"}, "notes_on_the_results": {"notes": ["The plasma frequency is 2.38 eV along b, 1.04 at 10° from a and 0.90 at 10° from the normal to the ab plane, with a root mean square of 1.59. On their own k-mesh, these sums have 0.19 states per eV and atom at the Fermi level.", "The resistivity times λ is 40.6 × 10⁻¹⁶ Ω m² along b, 155 at 7° from a and 196 at 7° from the normal to the ab plane, with a harmonic mean of 82.9."]}, "run_times": {"this_property": ["r²SCAN single point with band energies, 5 runs (8 atoms, 180 k-points): from 10 s (bands at 95 k-points) to 56 s (bands at 320 k-points) on 16 vCPUs, summing to 2.2 min.", "BoltzTraP2, band interpolation and Boltzmann transport, 3 runs (8 atoms, 4 bands): from 2 s (95 irreducible k-points) to 3 s (623 irreducible k-points) on 4 vCPUs (AMD EPYC), summing to 7 s.", "Together these used 35 vCPU-minutes."]}}